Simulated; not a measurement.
{"formula": "Na8OI3Br3", "space_group": "R-3m", "property": "Bader charges", "method": {"name": "r²SCAN+rVV10, with Bader's analysis of the density", "program": "our DFT code", "known_error": "In our tests on over 100 crystals, our DFT code's and VASP's mean charges of an element differed by 0.01 e in the median, and by about 0.3 e at most, in perchlorates, where our DFT code's match a calculation with all the electrons."}, "notes": ["A Bader charge is not an oxidation state: in a salt it's usually smaller, and in an alloy it also counts how the atoms share the space.", "Our own script averages the atoms' charges, and gives any maximum of the density on a bond between two like atoms of a non-metal or metalloid to those atoms.", "The values leave out spin–orbit coupling.", "The remaining notes are on the crystal's structure and ground state.", "The gap in r²SCAN+rVV10 is typically 20 to 30% too narrow, by our tests."], "values": {"mean_charges_e": {"Na": 0.86, "O": -1.63, "I": -0.86, "Br": -0.89}, "mean_basin_volumes_Å3": {"Na": 9.9, "O": 24.8, "I": 54.3, "Br": 45.2}}, "structure": {"cell": {"a": 8.428, "c": 21.363}, "sites": [["Na", "6c", 0, 0, 0.2577], ["Na", "18h", 0.1306, 0.8694, 0.0608], ["O", "3a", 0, 0, 0], ["I", "9d", 0.5, 0, 0.5], ["Br", "9e", 0.5, 0, 0]], "relaxed_in": "r²SCAN+rVV10", "starting_structure": "a calculated one from the Alexandria database"}, "ground_state": {"method": "r²SCAN+rVV10", "program": "our DFT code", "energy_above_hull_meV_per_atom": 54, "magnetic_order": "none"}, "notes_on_the_results": {"notes": ["The basins leave out 8% of the cell, where the density is under 0.001 electrons per bohr³."]}, "run_times": {"this_property": ["Our DFT code, r²SCAN+rVV10 single point with Bader charges (15 atoms, 108 k-points): 49 s on 4 vCPUs (Intel Xeon)."]}}